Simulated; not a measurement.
{"material": "amorphous SiO₂/largely crystalline HfO₂ with an oxide layer of 75% Sn and 25% Nb", "family": "dipole layers between amorphous silica and largely crystalline hafnia", "design": {"dopant": "Sn", "codopant": "Nb", "share": 25}, "added_cations_1e14_per_cm2": {"Nb": 1.81, "Sn": 5.44}, "method": "Learned potentials made this structure. NEP89 quenched the two films, and PET-MAD relaxed them, and then, with every mass set to 25 u, melted the middle of the stack at 5000 K, held it at 3200 K for 4.5 ps, cooled it to 1400 K in 9 ps and then to 100 K, and relaxed it. r²SCAN at 500 eV (PAW, Γ point, dipole correction) then relaxed it for up to 12 steps, towards 0.12 eV/Å. Atoms tagged 0 stayed where the potentials put them, and those tagged 2 moved as one body. The undoped stacks' and crystalline oxides' values were calculated beforehand in the DFT code, with the same PAW files. A threshold shift is the vacuum step of a blank, which is the same stack with a layer of HfO₂, less this stack's.", "check_against_measurements": "This method missed its check: for six elements, differences between mean shifts were 0.32 V off, where 0.25 was allowed and predicting no change gives 0.44. That supports a large change's direction, and not its size. The other quantities are unchecked. No measured shift was compared for Nb. No measured shift was compared for Sn.", "limits": "There is no silicon channel, gate metal or fixed charge, and the layer was put at the interface by hand. The potentials have no explicit long-range electrostatics. PET-MAD's energies favour large dipoles more than r²SCAN's do, so it probably exaggerates differences between layers. The slab's free faces can set its gap. The melt's height is fixed by an assumed volume for each oxide, which the added thickness mostly repeats.", "note": "This is one small glass. Its step scatters from glass to glass by 0.6 to 1.2 V, depending on the layer, so only the mean of many is a prediction. A state's shares are as the DFT code divides it among the atoms, and another division would give other shares.", "zero_of_the_shifts": "The blank only adds HfO₂ to HfO₂, which should shift nothing, yet its vacuum step lies 0.26 ± 0.05 V from that of the stack with no layer, for an unknown cause. So the zero of these shifts is unsure by about that much, and those from the blank were mostly more negative than the measured ones. This layer's mean shift is negative from the blank and positive from the stack with no layer, so the calculation doesn't show which way it moves a threshold.", "threshold_shift_of_all_cells_V": {"mean": -0.129, "standard_error": 0.076, "cells": 112, "mean_from_the_stack_with_no_layer": 0.129}, "r2SCAN": {"vacuum_step_hafnia_less_silica_eV": -2.203, "slab_gap_eV": 3.089, "highest_filled_state_shares": {"O": 0.97, "Si": 0.02, "Hf": 0.0, "Sn": 0.01, "Nb": 0.0}, "lowest_empty_state_shares": {"O": 0.42, "Si": 0.01, "Hf": 0.05, "Sn": 0.16, "Nb": 0.37}, "threshold_shift_V": 0.559, "largest_force_left_eV_per_angstrom": 0.13, "dopants": {"Nb": {"effective_coordination_number": 5.03, "oxygen_bond_angstrom": 1.937, "share_of_its_oxygens_on_Si": 0.0, "share_of_its_oxygens_on_Hf": 0.82}, "Sn": {"effective_coordination_number": 5.04, "oxygen_bond_angstrom": 2.035, "share_of_its_oxygens_on_Si": 0.32, "share_of_its_oxygens_on_Hf": 0.61}}, "Si_O_Si_bridges": 41, "oxygens_on_one_Si": 14, "O_O_bonds": 0}, "structure_from_the_learned_potentials": {"cell_angstrom": [10.5, 10.5, 29.0], "elements": "O Si Si O O Si Si O O Si O O Si O O O O O Si O O O O O O O O O Si O O Si O O O Si Si O O O Si O O O Si O O Si O O Si Si Si O Si O O O O Si O O Si Si Si O Si Si O O O O O O Hf O Hf Hf O O O O Hf Hf O Hf O O O O O O Hf Hf O O Hf Hf O O Hf O O Hf Hf O O O O Hf Hf O O Hf O O Hf O O O O O Hf O O Hf O Hf O Hf O O O O Hf O O O Hf O O O O Hf O O Sn Sn Sn O O O Nb O Sn O O O Nb Sn O O O Sn O O O O O", "tags": "0111010000010110100011110101010100000000111101111010001110010101110110011122112221212211122212112211221222211112112111221212121112222212112211211111111111111111111111111", "positions_angstrom": [[0.079, 10.281, 7.446], [5.721, 6.423, 13.071], [9.956, 6.688, 11.232], [0.602, 3.717, 9.569], [1.404, 2.57, 7.242], [6.668, 3.245, 8.887], [5.028, 10.358, 6.81], [2.867, 2.865, 5.132], [10.083, 4.404, 7.466], [9.795, 4.608, 5.854], [2.537, 8.238, 8.214], [3.638, 3.764, 16.32], [1.362, 2.436, 5.621], [1.089, 9.504, 9.758], [8.63, 9.346, 14.134], [9.0, 10.304, 5.287], [8.734, 7.76, 11.297], [5.268, 10.115, 8.389], [1.043, 3.939, 8.042], [8.203, 4.44, 5.503], [8.805, 9.24, 9.198], [5.359, 7.721, 12.194], [3.052, 1.393, 14.715], [0.508, 7.053, 10.028], [4.459, 1.349, 6.507], [2.432, 1.854, 18.282], [0.972, 0.906, 5.23], [4.012, 9.25, 10.787], [0.024, 10.211, 5.808], [4.92, 5.255, 12.236], [4.045, 9.175, 6.277], [4.058, 2.062, 10.206], [6.815, 3.069, 7.286], [0.403, 8.743, 5.287], [2.076, 5.134, 7.647], [9.358, 0.05, 8.498], [3.682, 5.298, 7.869], [0.218, 3.483, 5.094], [10.279, 6.094, 5.404], [7.656, 1.917, 5.167], [4.018, 8.632, 12.305], [3.263, 7.018, 16.371], [9.36, 5.21, 11.167], [2.633, 1.329, 9.714], [0.621, 7.326, 6.027], [7.306, 4.729, 9.172], [3.658, 3.252, 11.2], [5.245, 10.002, 10.043], [6.62, 9.298, 10.483], [2.228, 7.192, 5.817], [1.89, 6.48, 12.671], [4.264, 2.882, 5.978], [7.805, 0.562, 6.032], [8.265, 0.832, 7.577], [1.168, 0.608, 10.142], [5.15, 2.793, 9.215], [7.821, 2.385, 9.728], [6.435, 10.212, 6.028], [4.238, 3.925, 7.235], [3.784, 4.863, 11.085], [4.31, 6.599, 7.116], [4.002, 5.327, 9.5], [3.308, 7.849, 6.826], [1.949, 0.267, 15.156], [1.05, 8.102, 8.899], [10.228, 1.088, 9.45], [7.058, 3.302, 5.715], [8.196, 9.161, 10.718], [2.613, 7.865, 12.334], [5.545, 3.432, 5.098], [0.199, 7.421, 7.612], [0.96, 0.845, 11.717], [9.892, 8.964, 18.272], [6.265, 1.658, 14.942], [4.222, 3.69, 22.38], [0.34, 3.693, 23.855], [3.232, 10.446, 18.288], [7.555, 7.642, 14.763], [5.638, 5.445, 21.898], [3.108, 5.44, 22.092], [2.782, 0.189, 23.903], [8.484, 0.618, 16.621], [6.886, 1.939, 23.481], [3.227, 7.064, 18.444], [8.359, 5.441, 22.093], [6.887, 8.939, 23.481], [6.478, 9.304, 15.416], [9.798, 0.269, 20.212], [4.633, 8.588, 18.046], [8.031, 7.189, 23.905], [5.591, 3.693, 23.853], [5.635, 1.943, 21.895], [3.375, 3.685, 18.488], [1.637, 8.938, 23.482], [1.795, 0.145, 19.987], [1.832, 3.748, 19.934], [1.637, 5.439, 23.483], [4.224, 7.191, 22.382], [4.723, 0.206, 16.826], [1.993, 5.294, 17.899], [1.637, 1.94, 23.481], [0.341, 0.193, 23.854], [8.234, 6.99, 16.426], [9.474, 3.69, 22.381], [9.473, 7.192, 22.381], [0.34, 7.195, 23.857], [0.386, 1.944, 21.897], [7.106, 4.06, 19.555], [6.99, 0.097, 20.085], [5.884, 8.881, 19.658], [5.768, 5.489, 19.875], [3.109, 8.939, 22.093], [9.789, 3.64, 20.244], [0.854, 1.917, 19.772], [8.032, 0.189, 23.903], [1.75, 6.965, 19.932], [8.503, 0.078, 18.663], [4.563, 3.61, 20.263], [2.782, 7.187, 23.905], [3.108, 1.942, 22.092], [4.531, 0.202, 19.923], [8.358, 8.941, 22.093], [4.398, 8.712, 15.662], [2.783, 3.689, 23.906], [9.717, 7.253, 20.242], [9.472, 0.191, 22.38], [2.13, 8.793, 18.408], [5.923, 1.91, 19.736], [9.18, 1.46, 14.216], [4.222, 0.191, 22.38], [5.59, 0.194, 23.854], [0.388, 5.445, 21.898], [8.359, 1.941, 22.091], [5.59, 7.194, 23.856], [0.699, 8.878, 19.815], [0.387, 8.944, 21.897], [10.145, 2.27, 18.115], [7.349, 9.006, 18.228], [6.887, 5.439, 23.482], [5.637, 8.943, 21.898], [9.551, 5.453, 18.402], [7.644, 1.927, 18.662], [8.033, 3.689, 23.905], [10.088, 2.477, 15.923], [5.454, 7.018, 14.654], [4.554, 5.435, 18.346], [4.526, 1.967, 15.934], [8.633, 7.334, 18.348], [9.099, 3.926, 9.761], [2.642, 9.673, 16.134], [2.346, 5.443, 11.513], [5.074, 0.94, 10.771], [8.653, 3.608, 18.475], [2.39, 5.889, 14.056], [10.118, 0.078, 12.982], [5.018, 2.455, 18.013], [8.71, 10.375, 11.633], [7.018, 7.002, 19.573], [7.616, 0.358, 15.064], [2.29, 5.214, 15.847], [0.839, 1.014, 16.066], [4.133, 9.343, 13.77], [0.294, 6.776, 12.628], [0.555, 5.375, 19.816], [0.724, 3.984, 15.595], [7.318, 6.264, 13.309], [4.505, 7.242, 20.261], [1.135, 9.95, 14.022], [8.473, 3.608, 16.661]]}, "structure_after_r2SCAN": {"cell_angstrom": [10.5, 10.5, 29.0], "elements": "O Si Si O O Si Si O O Si O O Si O O O O O Si O O O O O O O O O Si O O Si O O O Si Si O O O Si O O O Si O O Si O O Si Si Si O Si O O O O Si O O Si Si Si O Si Si O O O O O O Hf O Hf Hf O O O O Hf Hf O Hf O O O O O O Hf Hf O O Hf Hf O O Hf O O Hf Hf O O O O Hf Hf O O Hf O O Hf O O O O O Hf O O Hf O Hf O Hf O O O O Hf O O O Hf O O O O Hf O O Sn Sn Sn O O O Nb O Sn O O O Nb Sn O O O Sn O O O O O", "tags": "0111010000010110100011110101010100000000111101111010001110010101110110011122112221212211122212112211221222211112112111221212121112222212112211211111111111111111111111111", "positions_angstrom": [[0.079, 10.281, 7.446], [5.872, 6.077, 12.878], [10.01, 6.582, 11.136], [0.617, 3.647, 9.557], [1.404, 2.57, 7.242], [6.686, 3.171, 8.895], [5.028, 10.358, 6.81], [2.867, 2.865, 5.132], [10.083, 4.404, 7.466], [9.795, 4.608, 5.854], [2.537, 8.238, 8.214], [3.834, 3.232, 16.142], [1.362, 2.436, 5.621], [1.035, 9.404, 9.787], [8.832, 8.856, 13.97], [9.0, 10.304, 5.287], [8.705, 7.545, 11.069], [5.268, 10.115, 8.389], [1.043, 3.939, 8.042], [8.203, 4.44, 5.503], [8.792, 9.2, 9.106], [5.564, 7.401, 12.014], [3.177, 0.881, 14.629], [0.59, 6.912, 9.961], [4.459, 1.349, 6.507], [2.618, 1.256, 18.119], [0.972, 0.906, 5.23], [4.096, 9.017, 10.765], [0.024, 10.211, 5.808], [4.91, 4.975, 12.158], [4.045, 9.175, 6.277], [4.037, 1.923, 10.139], [6.815, 3.069, 7.286], [0.403, 8.743, 5.287], [2.076, 5.134, 7.647], [9.358, 0.05, 8.498], [3.682, 5.298, 7.869], [0.218, 3.483, 5.094], [10.279, 6.094, 5.404], [7.656, 1.917, 5.167], [4.244, 8.332, 12.242], [3.532, 6.401, 16.218], [9.516, 5.066, 11.207], [2.633, 1.177, 9.619], [0.621, 7.326, 6.027], [7.316, 4.652, 9.243], [3.542, 3.103, 11.094], [5.252, 9.899, 10.025], [6.647, 9.253, 10.467], [2.228, 7.192, 5.817], [1.861, 6.317, 12.695], [4.264, 2.882, 5.978], [7.805, 0.562, 6.032], [8.265, 0.832, 7.577], [1.182, 0.515, 10.121], [5.175, 2.669, 9.207], [7.846, 2.303, 9.727], [6.435, 10.212, 6.028], [4.238, 3.925, 7.235], [3.716, 4.706, 11.037], [4.31, 6.599, 7.116], [3.971, 5.273, 9.503], [3.308, 7.849, 6.826], [2.12, -0.303, 15.015], [1.062, 8.039, 8.885], [10.234, 1.039, 9.485], [7.058, 3.302, 5.715], [8.216, 9.007, 10.614], [2.881, 7.521, 12.458], [5.545, 3.432, 5.098], [0.199, 7.421, 7.612], [1.034, 0.714, 11.712], [10.094, 8.338, 18.106], [6.428, 1.129, 14.799], [4.442, 3.064, 22.207], [0.56, 3.066, 23.682], [3.409, 9.841, 18.11], [7.804, 7.148, 14.578], [5.857, 4.818, 21.725], [3.328, 4.813, 21.919], [3.002, -0.438, 23.73], [8.653, 0.044, 16.475], [7.106, 1.312, 23.308], [3.44, 6.47, 18.277], [8.579, 4.814, 21.92], [7.106, 8.312, 23.308], [6.733, 8.757, 15.318], [10.011, -0.352, 20.041], [4.831, 8.014, 17.872], [8.251, 6.562, 23.732], [5.811, 3.066, 23.68], [5.855, 1.316, 21.722], [3.558, 3.096, 18.317], [1.857, 8.311, 23.309], [2.005, -0.476, 19.807], [2.021, 3.152, 19.762], [1.856, 4.812, 23.31], [4.443, 6.564, 22.209], [4.891, -0.359, 16.652], [2.171, 4.731, 17.75], [1.856, 1.313, 23.308], [0.561, -0.434, 23.681], [8.483, 6.416, 16.214], [9.694, 3.063, 22.208], [9.693, 6.565, 22.208], [0.56, 6.568, 23.684], [0.606, 1.317, 21.724], [7.293, 3.434, 19.404], [7.189, -0.527, 19.92], [6.092, 8.269, 19.479], [5.968, 4.867, 19.706], [3.329, 8.312, 21.92], [9.996, 3.034, 20.076], [1.062, 1.3, 19.606], [8.252, -0.438, 23.73], [1.968, 6.357, 19.787], [8.7, -0.532, 18.5], [4.75, 2.984, 20.09], [3.001, 6.56, 23.732], [3.328, 1.315, 21.919], [4.729, -0.414, 19.742], [8.578, 8.314, 21.92], [4.635, 8.196, 15.519], [3.002, 3.062, 23.733], [9.932, 6.62, 20.066], [9.692, -0.436, 22.207], [2.319, 8.175, 18.22], [6.097, 1.291, 19.556], [9.364, 0.972, 14.121], [4.442, -0.436, 22.207], [5.81, -0.432, 23.68], [0.608, 4.818, 21.725], [8.579, 1.314, 21.918], [5.81, 6.567, 23.683], [0.905, 8.258, 19.638], [0.607, 8.317, 21.724], [10.314, 1.62, 17.983], [7.559, 8.384, 18.066], [7.107, 4.812, 23.309], [5.857, 8.316, 21.725], [9.745, 4.836, 18.225], [7.818, 1.308, 18.518], [8.252, 3.062, 23.732], [10.293, 1.874, 15.806], [5.626, 6.59, 14.462], [4.74, 4.82, 18.2], [4.702, 1.414, 15.771], [8.843, 6.715, 18.147], [9.121, 3.84, 9.776], [2.826, 9.065, 15.944], [2.293, 5.248, 11.56], [5.0, 0.805, 10.789], [8.843, 2.98, 18.338], [1.941, 5.642, 14.128], [10.303, -0.348, 12.861], [5.203, 1.88, 17.831], [8.807, 10.121, 11.605], [7.223, 6.359, 19.35], [7.796, -0.157, 14.904], [2.456, 4.669, 15.701], [0.983, 0.347, 15.962], [4.476, 9.038, 13.688], [0.331, 6.876, 12.514], [0.754, 4.783, 19.637], [0.981, 3.335, 15.515], [7.459, 5.837, 13.084], [4.727, 6.636, 20.085], [1.35, 9.451, 13.802], [8.676, 3.008, 16.529]]}, "run_times": ["melt and quench of 2 cells with the learned potential PET-MAD, 64 runs (169 atoms): 3,264 to 5,570 s each on 4 vCPUs (AMD EPYC, Intel Xeon).", "r²SCAN relaxation, 126 runs (169 atoms): 157 to 1,310 s each on 16 vCPUs (AMD EPYC, Intel Xeon).", "HSE06 single point, 3 runs (169 atoms): 434 to 859 s each on 16 vCPUs (AMD EPYC, Intel Xeon)."]}